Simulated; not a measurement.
{"formula": "Ti2MoIn", "space_group": "P4/mmm", "property": "electric field gradients and quadrupole couplings", "method": {"name": "r²SCAN", "program": "dft", "known_error": "In our tests on 74 crystals, 83 quadrupole couplings of various elements lay typically 10% from the measured ones, and within 25% four times in five, though small ones can be far off."}, "notes": ["The gradients are for atoms at rest. Vzz is the tensor's principal value of largest size. A coupling is the size of eQVzz/h, for the isotope's tabulated quadrupole moment Q (Stone, IAEA, INDC(NDS)-0833, 2021).", "Spin–orbit coupling is left out, which can move the gradients at and beside In. In our tests it moved some heavy elements' by next to nothing, and Bi's in Bi₂Se₃ by over half."], "caution": "Some of these results are doubtful; see the notes after them.", "structure": {"cell": {"a": 3.294, "c": 6.409}, "sites": [["Ti", "2g", 0, 0, 0.2189], ["Mo", "1c", 0.5, 0.5, 0], ["In", "1d", 0.5, 0.5, 0.5]], "relaxed_in": "r²SCAN", "starting_structure": "a calculated one from the Open Quantum Materials Database"}, "values": {"sites": {"Ti": {"Vzz_1e21_V_per_m2": 0.65, "asymmetry": 0.0, "isotope": "49Ti", "quadrupole_coupling_size_MHz": 3.88, "highest_NQR_line_MHz": 0.831}, "Mo": {"Vzz_1e21_V_per_m2": 10.7, "asymmetry": 0.0, "isotope": "95Mo", "quadrupole_coupling_size_MHz": 5.69, "highest_NQR_line_MHz": 1.71}, "In": {"Vzz_1e21_V_per_m2": -7.4, "asymmetry": 0.0, "Vzz_axis": "along c (towards a neighbouring Mo)", "isotope": "115In", "quadrupole_coupling_size_MHz": 138, "highest_NQR_line_MHz": 23.0}}}, "ground_state": {"method": "r²SCAN", "program": "dft", "energy_above_hull_meV_per_atom": 0, "magnetic_order": "none"}, "notes_on_the_results": {"notes": ["By Löwdin's projections, In's p orbital along the axis of Vzz holds 0.97 electrons, and the two across it 0.84 each on average. These counts move charge from anions to cations, so they compare only between sites with like neighbours, and to about 0.03 electron. In our tests an imbalance of under 0.2 electron followed the gradient poorly.", "At Ti and Mo, a coarser mesh of k-points may change the gradient by up to a quarter, or by 0.04 × 10²¹ V/m² where it is small."]}, "run_times": {"this_property": ["r²SCAN single point with electric field gradients (4 atoms, 13,824 k-points): 24 s on 16 vCPUs (AMD EPYC).", "r²SCAN single point with electric field gradients (4 atoms, 5,776 k-points): 25 s on 4 vCPUs (AMD EPYC).", "r²SCAN single point (4 atoms, 3,072 k-points): 38 s on 4 vCPUs (AMD EPYC).", "Together these used 11 vCPU-minutes."]}}